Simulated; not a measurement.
{"formula": "Ta2VSe2S4", "space_group": "Cm", "property": "refractive index and optical absorption", "method": {"name": "r²SCAN+rVV10 by independent particles, moved to HSE06's gap, without excitons, local fields, phonons or spin–orbit coupling", "program": "dft", "known_error": "We have no test on magnets, and in our tests on 54 other crystals with direct gaps over 1.2 eV, it missed the refractive index measured below the gap by 3% on average."}, "notes": ["In a magnet one shift for all transitions is crude, and those within an ion's own shell, which colour many such crystals, are missing. Its magnetic order, with its orbitals, has less symmetry than the given structure, and so adds to any difference between polarisations. Domains, or warmth, would average that part out. Local fields would lower the index and the absorption most for light polarised perpendicular to its layers. In our tests on four layered semiconductors, that index less the one within the layers was 0.2 to 0.6 too high, so a large birefringence may be half the real one, and a small one many times too small or of the wrong sign.", "Spin–orbit coupling, which is left out, may change the gap and this spectrum.", "HSE06 can open a false gap in a magnetic chalcogenide, pnictide or intermetallic compound of V, Cr, Fe, Co or Ni that is really a metal, or make a real gap far too wide: in one of our tests three times the measured one.", "The onsets share the error of HSE06's gap. In our tests on 44 magnetic insulators of 3d metals, HSE06 missed the measured gap, mostly an edge of absorption, by 0.7 eV on average, and was usually too wide.", "The remaining notes are on the crystal's structure and ground state.", "Without a U, the gap in r²SCAN+rVV10 of a compound with moments on an open d shell can be several times too narrow.", "r²SCAN+rVV10 can choose the wrong magnetic order, or give one to a crystal that really has none."], "caution": "Some of these results are doubtful; see the notes after them.", "values": {"refractive_index_at_long_wavelengths": 3.61, "electronic_permittivity": 13.0, "refractive_index_at_589_nm": 3.2, "refractive_index_at_589_nm_by_polarisation": {"perpendicular to the ab plane": 2.82, "at 14° from b": 3.31, "at 14° from a": 3.43}, "birefringence_at_long_wavelengths": 0.794, "birefringence_at_589_nm": 0.611, "abbe_number": null, "onset_of_direct_absorption_at_1_per_μm_eV": 1.02, "onset_above_band_gap_eV": 0.01, "onset_of_direct_absorption_at_10_per_μm_eV": 1.06, "direct_absorption_at_589_nm_per_μm": 15, "efficiency_of_an_ideal_solar_cell_0.5_μm_thick_by_direct_absorption_percent": 31.3}, "structure": {"cell": {"a": 5.779, "b": 10.02, "c": 6.564, "beta": 107.03}, "sites": [["Ta", "4b", 0, 0.1649, 0], ["V", "2a", 0.4948, 0, 0.0025], ["Se", "4b", 0.2522, 0.3353, 0.2703], ["S", "2a", 0.0881, 0, 0.7565], ["S", "2a", 0.2492, 0, 0.2441], ["S", "4b", 0.0836, 0.3358, 0.7646]], "relaxed_in": "r²SCAN+rVV10", "starting_structure": "a calculated one, made by putting other elements into a structure from the Materials Project or the Crystallography Open Database and relaxing it with the learned potential PET-OMat"}, "ground_state": {"method": "r²SCAN+rVV10", "program": "dft", "energy_above_hull_meV_per_atom": 30, "magnetic_order": "antiferromagnetic"}, "notes_on_the_results": {"notes": ["Every transition is moved up by 0.44 eV, which makes the least direct gap 1.02 eV, as in HSE06. That is also its band gap.", "The transition across r²SCAN+rVV10's least direct gap is weak: its Kane energy 2|p|²/m is 0.02 eV, as a mean over polarisations. That is summed over the 2 transitions within about 0.03 eV of the lowest. The first transition at that point whose mean Kane energy is 1 eV or more lies 0.92 eV higher. But absorption is strong just above that gap, so the transition across the least direct gap doesn't describe the edge.", "Some polarisation reaches 1 per μm at 1.02 eV, and at 1.12 eV all of them do, a spread of 0.10 eV. The first polarisation lies at 16° from b and the last perpendicular to the ab plane, 88° apart.", "Up to 8 eV, the mean ε₂, smoothed by 0.1 eV, has peaks of 11 at 1.4 eV, 11 at 2.7 eV, 10 at 4.1 eV and 11 at 6.0 eV.", "Light of 589 nm lies above the direct gap, so the index there is the real part of a complex one, which we haven't tested and which can change fast with the wavelength. The mean index rises by 0.4674 from 656 to 486 nm, for an Abbe number of 4.7, which doesn't count, since the crystal absorbs at or near those wavelengths.", "Sunlight (AM1.5G) offers 47.4 mA/cm² above the band gap of 1.02 eV, of which a film 500 nm thick on a mirror, with no reflection at its front, absorbs 46.9. With only the radiative loss of a perfect absorber with that gap, a film's efficiency would be 31.3%.", "The remaining notes are on the crystal's structure and ground state.", "The crystal's relaxation moved far from the starting structure.", "A non-collinear magnetic order, of which none was calculated, is likely to be lower."]}, "run_times": {"this_property": ["HSE06 single point with band energies, 2 runs (36 atoms, 12 k-points, bands at 6 k-points, spin-polarised): 2.1 to 2.6 min each on 32 vCPUs (AMD EPYC).", "PBEsol+U single point, 2 runs (36 atoms, 4 k-points, spin-polarised): 16 to 17 s each on 4 vCPUs (AMD EPYC).", "PBEsol+U search for the lowest filling of the orbitals (36 atoms, 4 k-points, spin-polarised, light settings): 95 s on 4 vCPUs (AMD EPYC).", "r²SCAN+rVV10 single point with independent-particle optics (36 atoms, 72 k-points, 389 bands, k·p interpolation between the k-points, spin-polarised): 6.8 min on 16 vCPUs (AMD EPYC).", "r²SCAN+rVV10 single point with independent-particle optics (36 atoms, 72 k-points, 1 k-point for the optics, 110 empty bands, spin-polarised): 4.6 min on 16 vCPUs (AMD EPYC).", "Together these used 5.7 vCPU-hours."]}}